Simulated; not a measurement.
{"step": "AlHI* → AlI* + H*", "face": "CoAl(110)", "about": "Part of a network of reactions for the thermal atomic layer deposition of CoAl on itself. The slab was cut from the crystal at rev-vdW-DF2's lattice (a = 2.839 Å), and is 6.2 Å thick, with its lowest 50% of atoms held and Al and Co outermost. It's the face that NiAl and RhAl have lowest in rev-vdW-DF2, and its surface energy is 5% above that of CoAl's own lowest, (210), at the middle of the film's range of chemical potentials. In rev-vdW-DF2's tests of this slab with Cl, CO and an adatom, a finer k-mesh than the energies' moved an energy of adsorption by up to 0.02 eV (0.8%), a wider cell (where the site was the same) by 0.006 eV (0.3%), and more held layers by 0.04 eV (1.9%), where the percentages are of those energies' mean size. The clean slab has no moment in rev-vdW-DF2, but r²SCAN+rVV10 has a magnetic state that is 41 meV an atom lower, which isn't used.", "method": "Plane-wave PAW DFT in our DFT code. rev-vdW-DF2 made the structures and vibrations, from starts that learned potentials proposed, and r²SCAN+rVV10, optB88-vdW and RPBE are single points on those structures. optB88-vdW is close kin to rev-vdW-DF2, so their agreement shows little, and RPBE has no dispersion, so it binds large fragments too weakly. A star marks what is adsorbed. Each fragment is alone in its cell on a clean face, where a film that grows is crowded and rough. Energies are electronic, with no zero-point energy unless they say so. The slab is Al32Co32, with its lowest 32 atoms held, in a cell of 0.91 nm² by 22.5 Å, with a dipole correction. Its k-mesh is 2×2 shifted for structures and 3×3 shifted for energies, which are extrapolated from a Gaussian smearing of 0.2 eV. Each energy had a search for lower electronic states. rev-vdW-DF2's also tested for a magnet, and the other methods have spin only where it found one. Wavenumbers are with the slab held still, so by the reduced mass the stretch of a bond to one of its atoms is too low, by up to about half where that atom is much the lighter. Reactants and products are each at their lowest found, and apart, from runs that aren't among those timed here. Atoms count as bonded within 1.22 times the sum of their covalent radii plus 0.1 Å, and hollows of different stacking aren't told apart.", "search": "The learned potential PET-MAD began 18 scans and 40 guesses with the bonds half made, and refined the lowest, which it also tried at 24 other places. Another learned potential climbed from 32 copies of the lowest tops. DFT tried 1 of the lowest paths, and a lower one may exist. Moves between sites and conformers are taken to be faster than the step. One calculator jumped between all these structures, which is the likely cause of any warning on its trajectory's energy.", "known_errors": ["Against 15 barriers of small molecules on Ru, Rh, Ir and NiAl, derived from measurements (three are those of functionals that match molecular beams, one of them RPBE), the mean absolute error was 0.41 eV (46% of the mean size) in rev-vdW-DF2, 0.50 (55%) in r²SCAN+rVV10, 0.35 (39%) in optB88-vdW and 0.16 (18%) in RPBE. On average rev-vdW-DF2 put the 7 from the gas 0.56 eV (77%) too low, the 5 splittings on the surface 0.29 eV (31%) too low and the 3 recombinations 0.28 eV (22%) too high. In rev-vdW-DF2, 29 differences between them of over 0.2 eV (0.87 on average) were 58% off, and 86% had the right sign. So rev-vdW-DF2 missed our pass mark (0.2 eV and 25%, with differences under 50% off and 85% right in sign). RPBE met it. Trends between faces are barely tested. No measured case had a halogen, a precursor or a large ligand, or was on Mo or a silicide.", "In all 26 whole reactions that were checked against tabulated enthalpies (of metal halides, carbonyls and RuO₄), all four methods put the way from the gaseous precursor to the film too far uphill, by a mean 1.6 to 1.9 eV a molecule (47% to 57% of the mean size). Their spread doesn't show this error, and how it's shared among the steps is unknown.", "A random 162 steps were searched again on PET-MAD alone, about three times as hard and from another seed. In rev-vdW-DF2 its top was over 0.1 eV lower (about 14% of a typical barrier) in 24, and that much higher in 11. Only 10 of the lower ones were converged saddles that lead to the products, and those were at most 0.5 eV lower.", "As a test of the program alone, VASP made r²SCAN+rVV10 single points on the same structures for 1099 steps of smaller fragments without spin. Its barriers differed from our DFT code's by a mean 0.004 eV (0.6% of their mean size), and by at most 0.03."], "outcome": "The top is a saddle that was converged on DFT's forces, with a negative curvature along its mode. DFT relaxations from its two sides gave the structures before and after it. Those could stop at 0.05 eV/Å, so either may be a shelf and no true minimum.", "top_above_the_reactants_eV": {"rev-vdW-DF2": 0.01, "r²SCAN+rVV10": 0.02, "optB88-vdW": 0.02, "RPBE": 0.02, "range": "0.01 eV, of values near zero (0.01 eV without RPBE)"}, "reaction_energy_eV": {"rev-vdW-DF2": -0.17, "r²SCAN+rVV10": -0.14, "optB88-vdW": -0.16, "RPBE": -0.16, "range": "0.03 eV, 19% of their mean size (0.03 eV without RPBE)", "signs": "agree"}, "rates": {"about": "By transition-state theory, at kT/h over the highest in free energy of the top and the two sides, with no tunnelling, diffusion or count of equivalent paths. Where two fragments meet, a constant is per site, and is to be multiplied by both coverages. The adsorbate's atoms vibrate harmonically on a rigid slab, with imaginary modes and those under 50 cm⁻¹ raised to that, which understates the entropy of what is loosely bound.", "°C": [200, 300, 400], "forward": "In every method its free energy only falls, so it's at the theory's ceiling of kT/h, about 1e13 per s.", "backward": {"rev-vdW-DF2_zero_point_change_to_the_top_eV": -0.03, "rev-vdW-DF2_prefactor_over_the_top_at_300_°C_per_s": "1.6e+13", "log10_rate_constant_per_s": {"rev-vdW-DF2": [11.2, 11.6, 11.9], "r²SCAN+rVV10": [11.5, 11.9, 12.2], "optB88-vdW": [11.3, 11.7, 12.0], "RPBE": [11.3, 11.7, 12.0], "range": [0.3, 0.3, 0.3], "range_without_RPBE": [0.3, 0.3, 0.3]}}}, "in_rev-vdW-DF2": {"apart": {"AlHI*": "Al to 2 Al and 2 Co; H to 1 Co", "AlI*": "Al to 2 Al and 2 Co", "H*": "H to 2 Co"}, "along_the_path": {"before": {"eV_against_the_top_on_the_structures_mesh": -0.01, "parting_Al1–H2_Å": 2.02, "bonded": "Al to 2 Al and 2 Co; H to 1 Co"}, "top": {"eV_against_the_top_on_the_structures_mesh": 0.0, "parting_Al1–H2_Å": 2.24, "bonded": "Al to 2 Al and 2 Co; H to 1 Co"}, "after": {"eV_against_the_top_on_the_structures_mesh": -0.18, "parting_Al1–H2_Å": 3.02, "bonded": "Al to 2 Al and 2 Co; H to 2 Co"}}, "at_the_top": {"bonds_to_the_slab_Å": {"Al1–Co(s)": [2.32, 2.35], "Al1–Al(s)": [2.77, 2.77], "H2–Co(s)": [1.53]}, "own_bonds_Å": {"Al1–I3": 2.48}, "bader_charge_e": 0.55, "bader_charges_e": {"Al1": 1.52, "H2": -0.28, "I3": -0.69}, "work_function_eV": {"clean": 5.0, "with_it": 5.14}, "d_band_centre_of_the_bonded_atoms_when_clean_eV": -0.72, "largest_move_of_a_slab_atom_Å": 0.13, "wavenumbers_cm-1": "335i 17 25 105 133 177 192 452 1773", "structure_Å": "Al1 0.00 0.00 1.74; H2 -1.35 -1.72 1.27; I3 -0.09 -0.09 4.22; Al(s) -1.71 1.19 -0.09; Al(s) 1.69 -1.22 -0.08; Co(s) 0.78 1.10 -0.14; Co(s) -0.86 -1.21 -0.08"}}, "run_times": ["a search for a fragment's poses with the learned potential PET-MAD (67 atoms): 162 s on 16 vCPUs (AMD EPYC).", "a search for a step's saddles with the learned potential PET-MAD (67 atoms): 783 s on 16 vCPUs (AMD EPYC).", "rev-vdW-DF2 search for a saddle and its ends in our DFT code, with the learned potential PET-MAD choosing the steps (67 atoms): 296 s on 16 vCPUs (AMD EPYC).", "rev-vdW-DF2 relaxation of a slab in our DFT code (64 atoms): 17 s on 16 vCPUs (AMD EPYC).", "rev-vdW-DF2 single point on a slab in our DFT code, with a search for lower electronic states, 3 runs (64 to 67 atoms): 11 to 383 s each on 16 vCPUs (AMD EPYC).", "r²SCAN+rVV10 single point on a slab in our DFT code, with a search for lower electronic states, 2 runs (64 to 67 atoms): 62 to 98 s each on 16 vCPUs (AMD EPYC).", "optB88-vdW single point on a slab in our DFT code, with a search for lower electronic states, 2 runs (64 to 67 atoms): 22 to 23 s each on 16 vCPUs (AMD EPYC).", "RPBE single point on a slab in our DFT code, with a search for lower electronic states, 2 runs (64 to 67 atoms): 15 to 33 s each on 16 vCPUs (AMD EPYC).", "searches for saddles and their ends with a learned potential, and not DFT (67 atoms): 15 s on one shared H100.", "rev-vdW-DF2 force constants of an adsorbate by finite differences in our DFT code (67 atoms): 215 s on 16 vCPUs (AMD EPYC)."]}